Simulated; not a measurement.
{"material": "amorphous SiO₂/largely crystalline HfO₂ with an oxide layer of 50% La and 50% Sr", "family": "dipole layers between amorphous silica and largely crystalline hafnia", "design": {"dopant": "La", "codopant": "Sr", "share": 50}, "added_cations_1e14_per_cm2": {"La": 3.63, "Sr": 3.63}, "method": "Learned potentials made this structure. NEP89 quenched the two films, and PET-MAD relaxed them, and then, with every mass set to 25 u, melted the middle of the stack at 5000 K, held it at 3200 K for 4.5 ps, cooled it to 1400 K in 9 ps and then to 100 K, and relaxed it. r²SCAN at 500 eV (PAW, Γ point, dipole correction) then relaxed it for up to 12 steps, towards 0.12 eV/Å. Atoms tagged 0 stayed where the potentials put them, and those tagged 2 moved as one body. The undoped stacks' and crystalline oxides' values were calculated beforehand in the DFT code, with the same PAW files. A threshold shift is the vacuum step of a blank, which is the same stack with a layer of HfO₂, less this stack's.", "check_against_measurements": "This method missed its check: for six elements, differences between mean shifts were 0.32 V off, where 0.25 was allowed and predicting no change gives 0.44. That supports a large change's direction, and not its size. The other quantities are unchecked. Measured with Sr alone, in other stacks: the most negative of five caps of unknown dose (Kirsch et al., Applied Physics Letters, 2008), whose shifts were 0.25 to 0.6 V in size (Sivasubramani et al., VLSI Symposium 2007).", "limits": "There is no silicon channel, gate metal or fixed charge, and the layer was put at the interface by hand. The potentials have no explicit long-range electrostatics. PET-MAD's energies favour large dipoles more than r²SCAN's do, so it probably exaggerates differences between layers. The slab's free faces can set its gap. The melt's height is fixed by an assumed volume for each oxide, which the added thickness mostly repeats.", "note": "This is one small glass. Its step scatters from glass to glass by 0.6 to 1.2 V, depending on the layer, so only the mean of many is a prediction. A state's shares are as the DFT code divides it among the atoms, and another division would give other shares.", "zero_of_the_shifts": "The blank only adds HfO₂ to HfO₂, which should shift nothing, yet its vacuum step lies 0.26 ± 0.05 V from that of the stack with no layer, for an unknown cause. So the zero of these shifts is unsure by about that much, and those from the blank were mostly more negative than the measured ones.", "threshold_shift_of_all_cells_V": {"mean": -0.976, "standard_error": 0.083, "cells": 127, "mean_from_the_stack_with_no_layer": -0.716}, "r2SCAN": {"vacuum_step_hafnia_less_silica_eV": -1.412, "slab_gap_eV": 3.557, "highest_filled_state_shares": {"O": 0.94, "Si": 0.04, "Hf": 0.0, "Sr": 0.01, "La": 0.01}, "lowest_empty_state_shares": {"O": 0.45, "Si": 0.01, "Hf": 0.51, "Sr": 0.01, "La": 0.02}, "threshold_shift_V": -0.049, "largest_force_left_eV_per_angstrom": 0.116, "dopants": {"La": {"effective_coordination_number": 5.14, "oxygen_bond_angstrom": 2.427, "share_of_its_oxygens_on_Si": 0.38, "share_of_its_oxygens_on_Hf": 0.71}, "Sr": {"effective_coordination_number": 4.85, "oxygen_bond_angstrom": 2.506, "share_of_its_oxygens_on_Si": 0.65, "share_of_its_oxygens_on_Hf": 0.41}}, "Si_O_Si_bridges": 39, "oxygens_on_one_Si": 18, "O_O_bonds": 0}, "structure_from_the_learned_potentials": {"cell_angstrom": [10.5, 10.5, 29.0], "elements": "O Si O O O O O O O O O O O Si Si Si O O Si Si O O O O Si Si O Si Si O Si O Si O O O O Si O Si Si O O O Si O O O O O Si O O O O O O O Si O Si O Si O O Si Si Si Si O O O Hf O O Hf Hf O O O O O O O O O O O O Hf O O O Hf O Hf O O O O O O Hf O Hf O O Hf Hf Hf O O Hf O O O Hf Hf O O O O Hf O Hf Hf O Hf O Hf O Hf O O Hf Hf O O O Hf O O O Hf Sr Sr O O Sr O O O La O O O La Sr La La O O", "tags": "011001110001000011001101111100011001001110000010100101100001111000110011111211222221112122211112112122211122112122221122112121221122211222111212111111111111111111", "positions_angstrom": [[9.02, 7.674, 5.926], [0.84, 7.537, 18.985], [4.275, 5.225, 12.068], [6.569, 7.898, 8.536], [5.704, 0.952, 7.578], [3.19, 7.261, 10.57], [5.691, 3.142, 16.204], [2.45, 1.447, 9.948], [7.184, 9.766, 5.989], [5.627, 4.313, 5.36], [6.888, 3.154, 7.245], [3.309, 2.851, 11.973], [9.786, 10.264, 5.886], [10.114, 6.482, 6.265], [3.222, 9.884, 6.207], [6.782, 3.162, 5.617], [7.514, 6.915, 17.034], [9.919, 7.498, 15.186], [4.653, 4.762, 6.626], [9.652, 3.538, 5.901], [5.665, 6.201, 10.258], [0.539, 7.416, 10.381], [3.261, 10.345, 7.759], [5.994, 2.39, 9.651], [5.462, 2.287, 14.782], [1.951, 7.764, 9.647], [1.835, 9.426, 9.611], [0.006, 6.81, 11.867], [9.175, 4.836, 8.523], [6.327, 1.685, 5.126], [5.993, 0.391, 6.054], [9.827, 4.367, 9.893], [10.475, 8.66, 14.199], [0.166, 2.249, 5.76], [3.303, 5.57, 6.202], [0.683, 2.698, 11.389], [5.41, 5.811, 7.592], [2.508, 6.942, 6.619], [6.77, 10.398, 9.392], [6.614, 1.069, 10.535], [7.573, 9.037, 9.165], [2.224, 7.022, 8.211], [3.272, 8.268, 6.126], [9.987, 6.098, 7.857], [8.67, 9.215, 6.417], [1.891, 0.118, 5.585], [8.222, 8.689, 10.575], [4.352, 3.371, 7.463], [8.066, 1.084, 11.327], [10.084, 5.055, 5.454], [0.534, 0.724, 6.289], [1.824, 0.7, 12.521], [1.067, 7.062, 5.907], [9.358, 9.72, 13.58], [0.68, 5.316, 11.918], [8.748, 9.251, 8.039], [8.274, 3.358, 5.045], [9.363, 3.619, 7.484], [5.638, 2.512, 8.051], [5.608, 0.476, 11.643], [10.257, 4.051, 11.426], [6.714, 1.263, 14.655], [3.933, 3.937, 12.992], [4.597, 10.316, 5.486], [0.81, 0.624, 7.918], [6.348, 6.304, 8.792], [2.107, 1.922, 11.502], [4.469, 6.609, 11.286], [2.168, 0.381, 8.808], [7.698, 5.417, 8.787], [8.604, 9.524, 18.144], [2.947, 4.381, 14.15], [3.102, 9.189, 16.709], [5.365, 5.882, 15.153], [7.794, 5.923, 19.904], [1.974, 0.782, 23.522], [2.02, 10.093, 19.859], [1.844, 6.26, 19.138], [3.723, 7.18, 23.954], [3.723, 9.987, 23.895], [7.222, 9.989, 23.902], [7.225, 1.931, 23.953], [3.724, 4.738, 23.9], [6.552, 0.664, 19.238], [6.908, 3.552, 20.266], [5.815, 7.43, 19.238], [8.964, 4.784, 21.946], [3.676, 0.652, 19.562], [8.972, 7.506, 22.139], [8.973, 0.784, 23.525], [5.472, 10.032, 21.941], [0.636, 1.833, 15.093], [1.165, 9.456, 14.962], [5.329, 9.5, 19.657], [8.481, 4.539, 17.684], [1.974, 6.032, 23.527], [0.21, 3.69, 20.181], [5.424, 3.409, 13.527], [8.962, 10.033, 21.94], [1.732, 8.7, 18.228], [7.221, 4.74, 23.908], [5.472, 4.784, 21.945], [5.475, 0.783, 23.526], [8.837, 2.08, 18.822], [5.83, 5.557, 19.987], [3.881, 3.865, 20.337], [3.723, 1.928, 23.952], [0.224, 3.369, 22.427], [9.515, 5.919, 16.332], [2.032, 4.425, 19.783], [1.971, 4.78, 21.944], [2.445, 3.382, 18.137], [3.725, 8.618, 22.424], [1.974, 2.254, 22.135], [5.474, 7.505, 22.141], [1.971, 10.029, 21.939], [4.682, 7.694, 14.478], [8.729, 3.982, 19.536], [0.221, 9.988, 23.892], [0.224, 7.18, 23.952], [3.943, 1.738, 14.795], [0.321, 0.552, 19.463], [0.224, 8.617, 22.422], [0.423, 8.418, 20.289], [7.224, 3.374, 22.429], [7.968, 7.628, 18.813], [7.225, 7.182, 23.955], [3.724, 3.369, 22.426], [7.359, 8.991, 20.324], [8.645, 0.256, 19.661], [0.225, 1.929, 23.951], [8.972, 6.034, 23.53], [5.476, 2.256, 22.14], [4.84, 9.479, 17.652], [6.601, 5.054, 16.451], [5.475, 6.033, 23.53], [8.974, 2.257, 22.138], [0.222, 4.738, 23.898], [6.413, 8.492, 14.617], [2.202, 0.707, 14.61], [5.422, 4.836, 18.206], [1.974, 7.503, 22.137], [3.81, 9.528, 14.85], [7.223, 8.623, 22.426], [9.02, 1.836, 13.672], [7.278, 5.298, 12.865], [2.315, 0.559, 16.78], [3.597, 8.705, 20.37], [10.215, 9.956, 11.086], [8.147, 4.97, 15.155], [8.957, 6.76, 12.157], [5.027, 7.62, 12.437], [2.885, 5.002, 16.244], [9.975, 6.996, 18.266], [0.597, 4.786, 16.477], [3.281, 7.274, 16.036], [0.587, 2.075, 17.385], [6.917, 9.972, 16.355], [7.011, 9.417, 12.531], [5.007, 2.394, 18.743], [0.677, 7.953, 12.856], [9.013, 3.777, 12.365]]}, "structure_after_r2SCAN": {"cell_angstrom": [10.5, 10.5, 29.0], "elements": "O Si O O O O O O O O O O O Si Si Si O O Si Si O O O O Si Si O Si Si O Si O Si O O O O Si O Si Si O O O Si O O O O O Si O O O O O O O Si O Si O Si O O Si Si Si Si O O O Hf O O Hf Hf O O O O O O O O O O O O Hf O O O Hf O Hf O O O O O O Hf O Hf O O Hf Hf Hf O O Hf O O O Hf Hf O O O O Hf O Hf Hf O Hf O Hf O Hf O O Hf Hf O O O Hf O O O Hf Sr Sr O O Sr O O O La O O O La Sr La La O O", "tags": "011001110001000011001101111100011001001110000010100101100001111000110011111211222221112122211112112122211122112122221122112121221122211222111212111111111111111111", "positions_angstrom": [[9.02, 7.674, 5.926], [0.545, 7.464, 18.794], [4.159, 5.312, 12.092], [6.569, 7.898, 8.536], [5.704, 0.952, 7.578], [3.23, 7.345, 10.547], [5.658, 2.932, 16.031], [2.457, 1.48, 9.894], [7.184, 9.766, 5.989], [5.627, 4.313, 5.36], [6.888, 3.154, 7.245], [3.306, 2.899, 11.813], [9.786, 10.264, 5.886], [10.114, 6.482, 6.265], [3.222, 9.884, 6.207], [6.782, 3.162, 5.617], [7.29, 6.728, 16.861], [9.776, 7.453, 15.083], [4.653, 4.762, 6.626], [9.652, 3.538, 5.901], [5.657, 6.163, 10.26], [0.57, 7.404, 10.366], [3.261, 10.345, 7.759], [5.99, 2.411, 9.646], [5.411, 2.203, 14.556], [1.965, 7.784, 9.632], [1.823, 9.438, 9.605], [0.041, 6.782, 11.836], [9.175, 4.836, 8.523], [6.327, 1.685, 5.126], [5.993, 0.391, 6.054], [9.858, 4.385, 9.877], [10.39, 8.621, 14.146], [0.166, 2.249, 5.76], [3.303, 5.57, 6.202], [0.662, 2.685, 11.354], [5.41, 5.811, 7.592], [2.508, 6.942, 6.619], [6.803, 10.428, 9.347], [6.586, 1.073, 10.498], [7.567, 9.04, 9.168], [2.224, 7.022, 8.211], [3.272, 8.268, 6.126], [9.987, 6.098, 7.857], [8.67, 9.215, 6.417], [1.891, 0.118, 5.585], [8.164, 8.701, 10.603], [4.352, 3.371, 7.463], [8.014, 1.105, 11.32], [10.084, 5.055, 5.454], [0.534, 0.724, 6.289], [1.818, 0.699, 12.429], [1.067, 7.062, 5.907], [9.332, 9.698, 13.481], [0.739, 5.298, 11.911], [8.748, 9.251, 8.039], [8.274, 3.358, 5.045], [9.363, 3.619, 7.484], [5.638, 2.512, 8.051], [5.537, 0.476, 11.559], [10.281, 4.065, 11.405], [6.65, 1.168, 14.367], [3.871, 3.938, 12.905], [4.597, 10.316, 5.486], [0.81, 0.624, 7.918], [6.348, 6.304, 8.792], [2.1, 1.938, 11.433], [4.473, 6.648, 11.269], [2.168, 0.381, 8.808], [7.698, 5.417, 8.787], [8.342, 9.409, 17.954], [2.857, 4.206, 14.085], [2.784, 9.11, 16.524], [5.18, 5.812, 15.029], [7.506, 5.792, 19.671], [1.679, 0.708, 23.328], [1.742, 10.014, 19.676], [1.569, 6.201, 18.942], [3.428, 7.107, 23.759], [3.428, 9.914, 23.7], [6.927, 9.916, 23.708], [6.93, 1.858, 23.758], [3.428, 4.665, 23.705], [6.255, 0.539, 18.952], [6.602, 3.451, 20.057], [5.531, 7.308, 19.039], [8.668, 4.712, 21.752], [3.391, 0.581, 19.465], [8.677, 7.433, 21.944], [8.677, 0.711, 23.33], [5.177, 9.96, 21.746], [0.521, 1.788, 14.948], [1.037, 9.425, 14.975], [5.035, 9.381, 19.468], [8.296, 4.39, 17.485], [1.678, 5.959, 23.332], [-0.062, 3.614, 19.978], [5.376, 3.397, 13.387], [8.667, 9.96, 21.746], [1.412, 8.634, 18.028], [6.926, 4.667, 23.713], [5.177, 4.711, 21.751], [5.179, 0.71, 23.332], [8.548, 1.957, 18.645], [5.531, 5.415, 19.762], [3.609, 3.829, 20.142], [3.428, 1.855, 23.758], [-0.071, 3.296, 22.232], [9.31, 5.836, 16.159], [1.748, 4.38, 19.606], [1.676, 4.707, 21.75], [2.198, 3.334, 17.975], [3.43, 8.545, 22.229], [1.679, 2.181, 21.94], [5.178, 7.432, 21.946], [1.676, 9.956, 21.745], [4.594, 7.678, 14.426], [8.449, 3.855, 19.339], [-0.074, 9.915, 23.698], [-0.071, 7.107, 23.758], [3.911, 1.631, 14.577], [0.034, 0.447, 19.297], [-0.071, 8.544, 22.228], [0.122, 8.322, 20.105], [6.928, 3.301, 22.235], [7.669, 7.509, 18.612], [6.93, 7.109, 23.76], [3.429, 3.296, 22.232], [7.063, 8.896, 20.13], [8.389, 0.136, 19.47], [-0.07, 1.856, 23.757], [8.677, 5.961, 23.335], [5.181, 2.183, 21.946], [4.521, 9.384, 17.502], [6.423, 4.909, 16.259], [5.179, 5.96, 23.336], [8.678, 2.184, 21.944], [-0.073, 4.665, 23.703], [6.259, 8.55, 14.692], [2.131, 0.684, 14.496], [5.137, 4.711, 17.959], [1.678, 7.43, 21.942], [3.603, 9.477, 14.702], [6.928, 8.55, 22.232], [8.969, 1.861, 13.556], [7.241, 5.298, 12.657], [2.202, 0.575, 16.664], [3.289, 8.601, 20.172], [10.163, 9.952, 11.04], [7.978, 4.879, 14.961], [8.992, 6.694, 12.065], [5.086, 7.642, 12.402], [2.7, 4.986, 16.128], [9.693, 6.895, 18.089], [0.395, 4.721, 16.299], [3.085, 7.221, 15.87], [0.371, 2.056, 17.197], [6.593, 10.183, 16.362], [6.929, 9.52, 12.602], [4.67, 2.276, 18.539], [0.68, 7.912, 12.855], [9.017, 3.804, 12.316]]}, "run_times": ["melt and quench of 2 cells with the learned potential PET-MAD, 64 runs (162 atoms): 2,197 to 5,242 s each on 4 vCPUs (AMD EPYC, Intel Xeon).", "r²SCAN relaxation, 128 runs (162 atoms): 117 to 1,333 s each on 16 vCPUs (AMD EPYC, Intel Xeon).", "HSE06 single point, 4 runs (162 atoms): 443 to 691 s each on 16 vCPUs (AMD EPYC)."]}